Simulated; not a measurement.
{"material": "amorphous La₀.₉Sc₀.₁O₁.₅ on Ga₂AsP", "family": "amorphous insulators on silicon, germanium and other cubic channels", "design": {"channel": "Ga2AsP", "host": "La", "guest": "Sc", "share": 0.1, "nitrogen": 0}, "what": "one periodic stack of amorphous La₀.₉Sc₀.₁O₁.₅ and Ga₂AsP(001), with two interfaces", "formula": "Ga48La40Sc4As20O78P20", "method": "A stack is periodic, with two abrupt interfaces on Ga₂AsP(001), and has no native oxide, interlayer, hydrogen or fixed charge. Both of the channel's faces end in Ga. The insulator has just enough extra anions to take the electrons of the faces' cut bonds. The channel is an unstrained, ordered cell of eight atoms, and not a random alloy. The insulator was melted and quenched between the faces by the learned potential PET-MAD, with every mass set to 25 u, under restraints that keep the channel whole, its back bonds free of anions, the anions apart and the film unpolarised. Then r²SCAN relaxed it for up to about eight steps at one k-point, with the channel's inner planes held, and lined up the two sides by the potentials at their atoms. The insulator's edges are medians over 6 cells of the glass alone, which PET-MAD quenched and r²SCAN relaxed. They are from PBE0 with 1/ε∞ of exact exchange, in one snapshot of PET-MAD's zero-point and 300 K vibrations. The channel's edges are HSE06's at r²SCAN's lattice, with the valence edge raised as spin–orbit coupling raises r²SCAN's. The code is our DFT code, but for the channel's lattice and spin–orbit shift and the glass's ε∞, which are VASP's.", "check_against_measurements": {"summary": "This method failed its check, against internal photoemission from one group on 12 channels and photoemission from seven groups on silicon. Between channels, a change in the insulator's conduction edge over the channel's valence edge was 0.68 eV off (root mean square), where 0.5 was allowed and predicting no change gives 0.70. A change of insulator was 0.69 eV off for electrons, against 0.64, and 0.87 for holes, against 0.92. Without silica, both were about twice as far off as predicting no change. Against internal photoemission, the conduction edges of insulators other than silica lay 0.5 eV too low on silicon, on average, and 0.5 eV too high on germanium. Barriers for holes were 0.7 eV too high on average, and Al₂O₃'s and HfO₂'s on silicon 0.9 to 2.3 eV too high. Nine of the alloy channels weren't compared, SiGe among them. The channel's gap, which the barrier for electrons subtracts, is unchecked, as are the density, the permittivity and the bonds.", "properties": {}}, "caveats": ["The potential feels no long-range field, and it sets where the ions near the interface end up, and so the interface's dipole. Melting eight pairs again in r²SCAN moved their mean barriers by up to 0.7 eV, and the standard errors leave that out.", "A stack has a gap if r²SCAN gives it over 0.3 eV at its one k-point. The others are averaged in, and the mean is unsound if they are the majority.", "By our own rule, a cell is partly crystallised if its cations' strongest Bragg peak is over half a perfect crystal's. Glassy ones have 0.15 to 0.4 of it, and some lie between.", "The hybrid's gaps of these glasses can miss those of real films by about 2 eV either way. Silica's is 9.9 eV against a measured 8.9 (Afanas'ev and Stesmans, 2000)."], "this_stack": {"electron_barrier_ev": 1.695, "hole_barrier_ev": 1.481, "r2scan_gap_at_one_k_point_ev": 1.753}, "mean_of_all_stacks": {"electron_barrier_ev": 1.452, "hole_barrier_ev": 1.725, "percent_with_a_gap": 90.0}, "partly_crystallised": false, "strongest_bragg_peak_of_the_cations": 0.278, "mean_atom_of_the_channel_faces": {"bonds_to_insulator_anions": 1.875, "bonds_to_insulator_cations": 0.0, "bonds_along_the_face": 0.0, "share_with_under_four_bonds": 0.125}, "largest_force_left_ev_angstrom": 0.265, "quench_ps": 13.8, "structure_from_learned_potential": {"lattice_angstrom": [[11.115, 0.0, 0.0], [0.0, 11.115, 0.0], [0.0, 0.0, 32.254]], "sites_fractional": [["Ga", 0.0157, 0.0181, 0.4259], ["Ga", 0.2463, 0.2285, 0.4375], ["Ga", 0.0126, 0.4737, 0.4265], ["Ga", 0.274, 0.7806, 0.4309], ["Ga", 0.5008, 0.9862, 0.4271], ["Ga", 0.7877, 0.289, 0.4307], ["Ga", 0.5253, 0.5107, 0.434], ["Ga", 0.7175, 0.7348, 0.4322], ["P", 0.1425, 0.3622, 0.3876], ["As", 0.3864, 0.1326, 0.3891], ["P", 0.1296, 0.8759, 0.3869], ["As", 0.3757, 0.6226, 0.3919], ["P", 0.6358, 0.3834, 0.3893], ["As", 0.8728, 0.1301, 0.3869], ["P", 0.6267, 0.8693, 0.3856], ["As", 0.8802, 0.626, 0.3907], ["Ga", 0.0089, 0.249, 0.3442], ["Ga", 0.2521, 0.0068, 0.3445], ["Ga", 0.0053, 0.7502, 0.3443], ["Ga", 0.2478, 0.5012, 0.3454], ["Ga", 0.5122, 0.2569, 0.3451], ["Ga", 0.746, 0.0009, 0.344], ["Ga", 0.5008, 0.746, 0.3443], ["Ga", 0.7495, 0.5052, 0.3442], ["P", 0.125, 0.125, 0.3015], ["As", 0.375, 0.375, 0.3015], ["P", 0.125, 0.625, 0.3015], ["As", 0.375, 0.875, 0.3015], ["P", 0.625, 0.125, 0.3015], ["As", 0.875, 0.375, 0.3015], ["P", 0.625, 0.625, 0.3015], ["As", 0.875, 0.875, 0.3015], ["Ga", 0.0044, 0.0, 0.2585], ["Ga", 0.2456, 0.25, 0.2585], ["Ga", 0.0044, 0.5, 0.2585], ["Ga", 0.2456, 0.75, 0.2585], ["Ga", 0.5044, 0.0, 0.2585], ["Ga", 0.7456, 0.25, 0.2585], ["Ga", 0.5044, 0.5, 0.2585], ["Ga", 0.7456, 0.75, 0.2585], ["P", 0.125, 0.375, 0.2154], ["As", 0.375, 0.125, 0.2154], ["P", 0.125, 0.875, 0.2154], ["As", 0.375, 0.625, 0.2154], ["P", 0.625, 0.375, 0.2154], ["As", 0.875, 0.125, 0.2154], ["P", 0.625, 0.875, 0.2154], ["As", 0.875, 0.625, 0.2154], ["Ga", 0.0044, 0.25, 0.1723], ["Ga", 0.2456, 0.0, 0.1723], ["Ga", 0.0044, 0.75, 0.1723], ["Ga", 0.2456, 0.5, 0.1723], ["Ga", 0.5044, 0.25, 0.1723], ["Ga", 0.7456, 0.0, 0.1723], ["Ga", 0.5044, 0.75, 0.1723], ["Ga", 0.7456, 0.5, 0.1723], ["P", 0.125, 0.125, 0.1292], ["As", 0.375, 0.375, 0.1292], ["P", 0.125, 0.625, 0.1292], ["As", 0.375, 0.875, 0.1292], ["P", 0.625, 0.125, 0.1292], ["As", 0.875, 0.375, 0.1292], ["P", 0.625, 0.625, 0.1292], ["As", 0.875, 0.875, 0.1292], ["Ga", 0.0004, 0.0005, 0.0858], ["Ga", 0.2504, 0.2479, 0.0848], ["Ga", 0.0069, 0.4973, 0.086], ["Ga", 0.2432, 0.7527, 0.0842], ["Ga", 0.5025, 0.9993, 0.0841], ["Ga", 0.7439, 0.2503, 0.0864], ["Ga", 0.4977, 0.5081, 0.0862], ["Ga", 0.742, 0.7501, 0.0876], ["P", 0.127, 0.3744, 0.0423], ["As", 0.3749, 0.1204, 0.0387], ["P", 0.1154, 0.8729, 0.0416], ["As", 0.3789, 0.6365, 0.0398], ["P", 0.6171, 0.3765, 0.0469], ["As", 0.8701, 0.1266, 0.0423], ["P", 0.618, 0.8626, 0.0429], ["As", 0.868, 0.6216, 0.0467], ["Ga", 0.047, 0.2047, 0.0035], ["Ga", 0.1961, 0.0343, 0.0007], ["Ga", 0.9639, 0.7635, 0.002], ["Ga", 0.2696, 0.4874, 0.0015], ["Ga", 0.4888, 0.278, 0.0], ["Ga", 0.7557, 0.9712, 0.0045], ["Ga", 0.524, 0.733, 0.9893], ["Ga", 0.7279, 0.5077, 0.0052], ["O", 0.0136, 0.5305, 0.6162], ["O", 0.9031, 0.3833, 0.4561], ["La", 0.7734, 0.215, 0.9386], ["O", 0.9067, 0.9244, 0.7403], ["O", 0.7078, 0.8701, 0.6714], ["La", 0.2087, 0.9884, 0.5015], ["La", 0.0656, 0.7093, 0.5896], ["O", 0.7279, 0.6793, 0.6072], ["O", 0.7311, 0.2837, 0.724], ["O", 0.4338, 0.0955, 0.7935], ["La", 0.9508, 0.2557, 0.7348], ["O", 0.9206, 0.6944, 0.7078], ["O", 0.1184, 0.6219, 0.8732], ["O", 0.9904, 0.8534, 0.8825], ["La", 0.508, 0.8416, 0.5164], ["La", 0.3309, 0.2672, 0.7707], ["La", 0.7688, 0.058, 0.6951], ["La", 0.5551, 0.0622, 0.5976], ["O", 0.8691, 0.8783, 0.9779], ["O", 0.128, 0.1185, 0.448], ["O", 0.4878, 0.654, 0.5463], ["O", 0.6241, 0.6064, 0.9754], ["O", 0.7918, 0.4376, 0.5453], ["O", 0.9928, 0.2538, 0.953], ["O", 0.2011, 0.9795, 0.6484], ["O", 0.0947, 0.7623, 0.7938], ["La", 0.7912, 0.9055, 0.9035], ["O", 0.5656, 0.9676, 0.873], ["La", 0.4716, 0.6773, 0.6349], ["O", 0.8069, 0.055, 0.6187], ["O", 0.6723, 0.8971, 0.5587], ["O", 0.1619, 0.2785, 0.7274], ["La", 0.7023, 0.4491, 0.7692], ["O", 0.718, 0.7035, 0.885], ["La", 0.1669, 0.7719, 0.9222], ["O", 0.2083, 0.4547, 0.5529], ["Sc", 0.2896, 0.9017, 0.6018], ["O", 0.0095, 0.6744, 0.9579], ["O", 0.9407, 0.6518, 0.5332], ["Sc", 0.7752, 0.8576, 0.6164], ["O", 0.561, 0.2348, 0.9518], ["La", 0.1633, 0.4496, 0.6617], ["O", 0.6789, 0.1573, 0.5486], ["La", 0.0673, 0.8549, 0.7034], ["La", 0.9917, 0.738, 0.4733], ["La", 0.0195, 0.4713, 0.935], ["O", 0.6772, 0.568, 0.7145], ["O", 0.397, 0.4982, 0.6665], ["O", 0.1786, 0.6194, 0.7049], ["O", 0.8903, 0.1023, 0.8883], ["La", 0.7756, 0.0229, 0.5027], ["O", 0.3778, 0.9729, 0.5493], ["O", 0.1897, 0.2382, 0.635], ["La", 0.5283, 0.2394, 0.5018], ["La", 0.3175, 0.5675, 0.5113], ["O", 0.1447, 0.0756, 0.8306], ["O", 0.5725, 0.0183, 0.4778], ["O", 0.7973, 0.4263, 0.962], ["La", 0.0222, 0.059, 0.613], ["O", 0.3907, 0.7374, 0.7976], ["O", 0.8618, 0.1483, 0.7955], ["O", 0.4518, 0.7559, 0.6994], ["O", 0.2334, 0.9819, 0.9479], ["La", 0.131, 0.1303, 0.9014], ["La", 0.5425, 0.3284, 0.6831], ["La", 0.0299, 0.5683, 0.7547], ["La", 0.9152, 0.6758, 0.8495], ["O", 0.1324, 0.9337, 0.5642], ["O", 0.4505, 0.2358, 0.5698], ["O", 0.4724, 0.8093, 0.943], ["O", 0.2299, 0.5241, 0.7884], ["O", 0.212, 0.762, 0.4859], ["O", 0.6854, 0.0232, 0.9557], ["Sc", 0.2241, 0.6707, 0.8254], ["La", 0.916, 0.2955, 0.8473], ["O", 0.7763, 0.9007, 0.8248], ["O", 0.477, 0.5425, 0.8809], ["O", 0.3769, 0.1825, 0.7063], ["O", 0.3794, 0.8944, 0.4528], ["O", 0.3696, 0.3728, 0.9787], ["Sc", 0.2053, 0.1345, 0.6889], ["La", 0.294, 0.9474, 0.8042], ["O", 0.9765, 0.4361, 0.6976], ["O", 0.2729, 0.7238, 0.6031], ["O", 0.2216, 0.5373, 0.9498], ["O", 0.0943, 0.5411, 0.4711], ["La", 0.7487, 0.7751, 0.7418], ["O", 0.0046, 0.0967, 0.6845], ["La", 0.716, 0.6234, 0.5388], ["O", 0.9563, 0.8457, 0.6277], ["La", 0.9662, 0.9691, 0.8115], ["O", 0.7212, 0.3072, 0.8742], ["O", 0.4552, 0.4371, 0.479], ["O", 0.7748, 0.7988, 0.4811], ["La", 0.9931, 0.429, 0.5269], ["O", 0.6328, 0.9748, 0.7465], ["O", 0.986, 0.9501, 0.4784], ["La", 0.4579, 0.9673, 0.7035], ["La", 0.8269, 0.5499, 0.6605], ["O", 0.7218, 0.2076, 0.4726], ["O", 0.2919, 0.8138, 0.8667], ["O", 0.6988, 0.3885, 0.6371], ["La", 0.6768, 0.5049, 0.9053], ["O", 0.4523, 0.9006, 0.6296], ["O", 0.5838, 0.1192, 0.6648], ["O", 0.1252, 0.3376, 0.8869], ["O", 0.8139, 0.6279, 0.7881], ["La", 0.3749, 0.5989, 0.7387], ["La", 0.3313, 0.3971, 0.9048], ["La", 0.2509, 0.2592, 0.5677], ["O", 0.918, 0.4008, 0.7856], ["La", 0.5008, 0.752, 0.8685], ["O", 0.2308, 0.9808, 0.7344], ["La", 0.4629, 0.0427, 0.9298], ["La", 0.7938, 0.2749, 0.5904], ["O", 0.0028, 0.2372, 0.5631], ["La", 0.6467, 0.0641, 0.8116], ["O", 0.3361, 0.1863, 0.9004], ["O", 0.3014, 0.2147, 0.492], ["O", 0.885, 0.4934, 0.8806], ["O", 0.6118, 0.6332, 0.4593], ["O", 0.4839, 0.3971, 0.7534]]}, "structure_after_r2scan": {"lattice_angstrom": [[11.115, 0.0, 0.0], [0.0, 11.115, 0.0], [0.0, 0.0, 32.254]], "sites_fractional": [["Ga", 0.0156, 0.0181, 0.4253], ["Ga", 0.2449, 0.2291, 0.4374], ["Ga", 0.0087, 0.4704, 0.4279], ["Ga", 0.2714, 0.7735, 0.431], ["Ga", 0.4966, 0.9856, 0.4265], ["Ga", 0.7826, 0.2899, 0.4299], ["Ga", 0.5189, 0.5151, 0.4379], ["Ga", 0.7142, 0.7386, 0.4302], ["P", 0.1402, 0.363, 0.3877], ["As", 0.3842, 0.1332, 0.3887], ["P", 0.1287, 0.8745, 0.3862], ["As", 0.3754, 0.6203, 0.3916], ["P", 0.6308, 0.3879, 0.39], ["As", 0.8715, 0.1302, 0.3866], ["P", 0.6226, 0.8713, 0.3837], ["As", 0.8764, 0.6235, 0.3902], ["Ga", 0.0086, 0.2485, 0.3445], ["Ga", 0.251, 0.0058, 0.3448], ["Ga", 0.0037, 0.7487, 0.3447], ["Ga", 0.2471, 0.5003, 0.3456], ["Ga", 0.5127, 0.2577, 0.3457], ["Ga", 0.7463, 0.0012, 0.3439], ["Ga", 0.499, 0.7442, 0.3443], ["Ga", 0.7468, 0.5039, 0.3444], ["P", 0.125, 0.125, 0.3015], ["As", 0.375, 0.375, 0.3015], ["P", 0.125, 0.625, 0.3015], ["As", 0.375, 0.875, 0.3015], ["P", 0.625, 0.125, 0.3015], ["As", 0.875, 0.375, 0.3015], ["P", 0.625, 0.625, 0.3015], ["As", 0.875, 0.875, 0.3015], ["Ga", 0.0044, 0.0, 0.2585], ["Ga", 0.2456, 0.25, 0.2585], ["Ga", 0.0044, 0.5, 0.2585], ["Ga", 0.2456, 0.75, 0.2585], ["Ga", 0.5044, 0.0, 0.2585], ["Ga", 0.7456, 0.25, 0.2585], ["Ga", 0.5044, 0.5, 0.2585], ["Ga", 0.7456, 0.75, 0.2585], ["P", 0.125, 0.375, 0.2154], ["As", 0.375, 0.125, 0.2154], ["P", 0.125, 0.875, 0.2154], ["As", 0.375, 0.625, 0.2154], ["P", 0.625, 0.375, 0.2154], ["As", 0.875, 0.125, 0.2154], ["P", 0.625, 0.875, 0.2154], ["As", 0.875, 0.625, 0.2154], ["Ga", 0.0044, 0.25, 0.1723], ["Ga", 0.2456, 0.0, 0.1723], ["Ga", 0.0044, 0.75, 0.1723], ["Ga", 0.2456, 0.5, 0.1723], ["Ga", 0.5044, 0.25, 0.1723], ["Ga", 0.7456, 0.0, 0.1723], ["Ga", 0.5044, 0.75, 0.1723], ["Ga", 0.7456, 0.5, 0.1723], ["P", 0.125, 0.125, 0.1292], ["As", 0.375, 0.375, 0.1292], ["P", 0.125, 0.625, 0.1292], ["As", 0.375, 0.875, 0.1292], ["P", 0.625, 0.125, 0.1292], ["As", 0.875, 0.375, 0.1292], ["P", 0.625, 0.625, 0.1292], ["As", 0.875, 0.875, 0.1292], ["Ga", 0.0017, 0.0023, 0.0866], ["Ga", 0.248, 0.247, 0.0853], ["Ga", 0.0029, 0.5031, 0.087], ["Ga", 0.2455, 0.7484, 0.0849], ["Ga", 0.5043, 0.9983, 0.0845], ["Ga", 0.7407, 0.2522, 0.0867], ["Ga", 0.498, 0.5078, 0.0853], ["Ga", 0.7409, 0.7503, 0.0872], ["P", 0.129, 0.3832, 0.0441], ["As", 0.3778, 0.1232, 0.0383], ["P", 0.1097, 0.8659, 0.0433], ["As", 0.377, 0.6347, 0.0382], ["P", 0.6168, 0.376, 0.0452], ["As", 0.8638, 0.122, 0.0429], ["P", 0.6182, 0.8638, 0.0421], ["As", 0.8642, 0.6207, 0.0457], ["Ga", 0.9996, 0.257, 0.009], ["Ga", 0.2346, 0.9879, 0.0047], ["Ga", 0.9587, 0.761, 0.0003], ["Ga", 0.2659, 0.4888, 0.9979], ["Ga", 0.4908, 0.2815, 0.9964], ["Ga", 0.7524, 0.9692, 0.0007], ["Ga", 0.5231, 0.7337, 0.9877], ["Ga", 0.7271, 0.5073, 0.002], ["O", 0.006, 0.5378, 0.6046], ["O", 0.9003, 0.3768, 0.4554], ["La", 0.7702, 0.2153, 0.933], ["O", 0.8929, 0.9281, 0.735], ["O", 0.6865, 0.8797, 0.664], ["La", 0.2134, 0.9831, 0.4993], ["La", 0.0356, 0.7297, 0.5832], ["O", 0.7533, 0.6871, 0.6054], ["O", 0.7399, 0.3022, 0.7084], ["O", 0.4296, 0.1087, 0.7953], ["La", 0.9544, 0.2673, 0.7288], ["O", 0.9108, 0.6908, 0.703], ["O", 0.1006, 0.6238, 0.8691], ["O", 0.9686, 0.8498, 0.8773], ["La", 0.5223, 0.8343, 0.5126], ["La", 0.3347, 0.2821, 0.7703], ["La", 0.7595, 0.0714, 0.694], ["La", 0.5508, 0.0495, 0.5953], ["O", 0.8681, 0.8776, 0.9755], ["O", 0.1292, 0.1173, 0.4463], ["O", 0.499, 0.6582, 0.5526], ["O", 0.6223, 0.6069, 0.9734], ["O", 0.7906, 0.4263, 0.5417], ["O", 0.9989, 0.251, 0.9547], ["O", 0.2191, 0.9995, 0.6419], ["O", 0.0787, 0.7608, 0.7894], ["La", 0.7748, 0.9009, 0.8989], ["O", 0.5567, 0.9653, 0.8708], ["La", 0.5277, 0.6814, 0.6412], ["O", 0.8064, 0.0612, 0.617], ["O", 0.678, 0.8986, 0.5566], ["O", 0.157, 0.2496, 0.7389], ["La", 0.6933, 0.4575, 0.7588], ["O", 0.7044, 0.7032, 0.8814], ["La", 0.1377, 0.7847, 0.9149], ["O", 0.2154, 0.4372, 0.5603], ["Sc", 0.2872, 0.8866, 0.5982], ["O", 0.0115, 0.671, 0.958], ["O", 0.9244, 0.6528, 0.5278], ["Sc", 0.779, 0.8712, 0.6143], ["O", 0.5562, 0.2412, 0.9471], ["La", 0.1794, 0.4859, 0.6455], ["O", 0.6725, 0.1566, 0.5469], ["La", 0.0595, 0.8593, 0.701], ["La", 0.9868, 0.7384, 0.4699], ["La", 0.0149, 0.478, 0.9265], ["O", 0.6664, 0.581, 0.7006], ["O", 0.4006, 0.52, 0.6612], ["O", 0.1821, 0.6463, 0.698], ["O", 0.8898, 0.1124, 0.8841], ["La", 0.7753, 0.0281, 0.5007], ["O", 0.3793, 0.9565, 0.5477], ["O", 0.1976, 0.2664, 0.6389], ["La", 0.5223, 0.2426, 0.5024], ["La", 0.3174, 0.5816, 0.5276], ["O", 0.1338, 0.0613, 0.8312], ["O", 0.5669, 0.018, 0.477], ["O", 0.7995, 0.4247, 0.9596], ["La", 0.0233, 0.0698, 0.6125], ["O", 0.3786, 0.7423, 0.7968], ["O", 0.8451, 0.1572, 0.7879], ["O", 0.4874, 0.766, 0.706], ["O", 0.2232, 0.9844, 0.95], ["La", 0.1188, 0.1322, 0.8992], ["La", 0.5283, 0.3403, 0.6745], ["La", 0.0392, 0.5719, 0.7463], ["La", 0.8932, 0.6741, 0.8394], ["O", 0.1285, 0.9422, 0.562], ["O", 0.4462, 0.2274, 0.5713], ["O", 0.4698, 0.8166, 0.9433], ["O", 0.2261, 0.5317, 0.7832], ["O", 0.2067, 0.7597, 0.4848], ["O", 0.6821, 0.0277, 0.9535], ["Sc", 0.2113, 0.6756, 0.822], ["La", 0.9035, 0.302, 0.8394], ["O", 0.7672, 0.908, 0.8231], ["O", 0.4701, 0.5373, 0.8789], ["O", 0.3752, 0.1954, 0.7057], ["O", 0.38, 0.8864, 0.4511], ["O", 0.3652, 0.3705, 0.978], ["Sc", 0.2067, 0.1443, 0.6896], ["La", 0.2906, 0.9564, 0.8016], ["O", 0.0035, 0.4404, 0.6889], ["O", 0.2418, 0.7084, 0.5875], ["O", 0.216, 0.5271, 0.9459], ["O", 0.0861, 0.541, 0.4717], ["La", 0.7257, 0.7799, 0.7335], ["O", 0.0109, 0.1042, 0.6828], ["La", 0.7128, 0.609, 0.5405], ["O", 0.9581, 0.8642, 0.6295], ["La", 0.9541, 0.9743, 0.8063], ["O", 0.7114, 0.3023, 0.8694], ["O", 0.4574, 0.4481, 0.4846], ["O", 0.7704, 0.8131, 0.4766], ["La", 0.9954, 0.4318, 0.5311], ["O", 0.6232, 0.9896, 0.7425], ["O", 0.9858, 0.9511, 0.4773], ["La", 0.4489, 0.9723, 0.6992], ["La", 0.8344, 0.541, 0.6564], ["O", 0.708, 0.2052, 0.4687], ["O", 0.2787, 0.8137, 0.8648], ["O", 0.6709, 0.4176, 0.6257], ["La", 0.6691, 0.5031, 0.9018], ["O", 0.4459, 0.8799, 0.628], ["O", 0.5775, 0.1295, 0.659], ["O", 0.1126, 0.3346, 0.8817], ["O", 0.7613, 0.6368, 0.7844], ["La", 0.3731, 0.6133, 0.7355], ["La", 0.3277, 0.3906, 0.9025], ["La", 0.249, 0.2386, 0.5714], ["O", 0.9094, 0.4189, 0.7785], ["La", 0.4859, 0.749, 0.8664], ["O", 0.2348, 0.9748, 0.7303], ["La", 0.4595, 0.0441, 0.9267], ["La", 0.7767, 0.2753, 0.5909], ["O", 0.9894, 0.2423, 0.5661], ["La", 0.6382, 0.0705, 0.8095], ["O", 0.3263, 0.1834, 0.8993], ["O", 0.3021, 0.2106, 0.4912], ["O", 0.8697, 0.495, 0.8739], ["O", 0.6088, 0.6414, 0.4595], ["O", 0.4838, 0.4151, 0.7466]]}, "definitions": "The barrier for holes is the channel's valence edge less the insulator's, and that for electrons is the insulator's conduction edge less the channel's. By our own rule, the glass's valence edge passes over one filled level for every 20 anions, which in oxides usually puts it 0.2 to 0.7 eV under the highest, and with nitrogen can put it further. Its conduction edge passes over up to as many empty levels that are spread over fewer than ten atoms.", "run_times": ["r²SCAN and HSE06 on the channel's crystal in our DFT code (8 atoms): 49 s on 16 vCPUs (AMD EPYC).", "melt, quench and vibrations of the glass with PET-MAD, 6 runs (95 atoms): 1,626 to 1,825 s each on 4 vCPUs (AMD EPYC).", "r²SCAN relaxation of the glass in our DFT code, 6 runs (95 atoms): 167 to 710 s each on 16 vCPUs (AMD EPYC, Intel Xeon).", "levels of the glass in our DFT code, once with HSE06 and twice with dielectric-dependent PBE0, 6 runs (95 atoms): 281 to 521 s each on 16 vCPUs (AMD EPYC).", "melt and quench of the insulator on the channel with PET-MAD, 10 runs (210 atoms): 858 to 1,467 s each on 16 vCPUs (AMD EPYC).", "r²SCAN relaxation of the stack in our DFT code, 10 runs (210 atoms): 253 to 633 s each on 16 vCPUs (AMD EPYC, Intel Xeon)."]}